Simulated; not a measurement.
{"formula": "BaAg2Ga2", "space_group": "I4/mmm", "property": "orbital make-up of the electronic states", "method": {"name": "r²SCAN, with Löwdin's projections of the states", "program": "our DFT code", "known_error": "In our tests on 61 crystals, our DFT code and VASP agreed within 0.05 eV on a centre and 1 point on a share nine times in ten, but another choice of orbitals often changes a share by 10 to 60% of itself, and typically moves a centre by 0.1 eV, or by 0.3 for an early metal's d and 0.7 for a metal's p."}, "notes": ["Our DFT code projects the states on free atoms' orbitals, made orthogonal by Löwdin's method, and our own script averages over energy, so counts and shares are approximate.", "A shell's centre is the mean energy of the middle 80% of its filled states, over all its element's atoms, and its marks are the means around their 10% and 90% points. Its count includes its share of the bonds, so a formally empty shell has one too.", "Energies are from the Fermi level, and states are counted down to −12 eV, or −17 for Ba 5p, Ga 4s and Ga 4p. A shell may have gaps between its marks, so its centre is a mean and needn't be a level. Weight in a distant band can pull a mark far out, and the centre too.", "Densities of states are of both spins, and are converged to about 5%, except beside narrow peaks and in dips. Those at the Fermi level are averaged over about 0.1 eV, so beside a steep edge they take in its tail.", "The rest of the states lies in shells that aren't named, such as most elements' outer s, or in no orbital, as between the atoms. Most metals' empty p shells aren't projected on, so their neighbours' counts and shares take in part of that weight.", "The empty d shell of Ba is projected on for the shares, and not for the counts.", "The d shell of Ba is wide enough to take in part of the neighbours' states, so its weight at the Fermi level can be too high.", "These states are calculated without spin–orbit coupling, which would split Ba 5p."], "structure": {"cell": {"a": 4.861, "c": 9.914}, "sites": [["Ba", "2a", 0, 0, 0], ["Ag", "4d", 0, 0.5, 0.25], ["Ga", "4e", 0, 0, 0.3713]], "relaxed_in": "r²SCAN", "starting_structure": "a calculated one from the Open Quantum Materials Database"}, "values": {"filled_shells": {"Ba 5p": {"electrons_per_atom": 6.0, "centre_eV": -13.59, "lower_mark_eV": -13.7, "upper_mark_eV": -12.9}, "Ag 4d": {"electrons_per_atom": 9.8, "centre_eV": -4.98, "lower_mark_eV": -5.7, "upper_mark_eV": -4.3}, "Ga 4s": {"electrons_per_atom": 1.4, "centre_eV": -6.22, "lower_mark_eV": -7.9, "upper_mark_eV": -1.7}, "Ga 4p": {"electrons_per_atom": 2.6, "centre_eV": -2.24, "lower_mark_eV": -6.2, "upper_mark_eV": -0.3}}, "states_at_the_fermi_level_per_eV_per_atom": 0.45, "mean_states_per_eV_per_atom_in_ranges_from_the_fermi_level": {"−1.5 to 0 eV": 0.46, "−0.3 to 0 eV": 0.6, "0 to 0.3 eV": 0.38, "0 to 1.5 eV": 0.41}, "shares_at_the_fermi_level_percent": {"Ga 4p": 55, "Ba 5d": 26, "Ag 4d": 5, "Ga 4s": 5, "the rest": 9}, "states_at_the_fermi_level_per_eV_per_atom_of_its_element": {"Ba 5d": 0.58, "Ag 4d": 0.061, "Ga 4s": 0.053, "Ga 4p": 0.62}}, "ground_state": {"method": "r²SCAN", "program": "our DFT code", "energy_above_hull_meV_per_atom": 29, "magnetic_order": "none"}, "notes_on_the_results": {"notes": ["Within 1.5 eV of the Fermi level the density of states, per eV and atom and averaged over about 0.1 eV, is highest (0.64) at −0.15 eV. It stays above half of that from −1.53 to +1.38 eV, which reaches beyond those 1.5 eV. Within 1.5 eV of the Fermi level it is lowest (0.30) at the upper end of that range."]}, "run_times": {"this_property": ["Our DFT code, r²SCAN single point with density of states, 2 runs (5 atoms, 8×8×8 k-mesh, 15×15×15 k-mesh for the density of states): 29 to 30 s each on 4 vCPUs (AMD EPYC).", "Of these, the runs added for the analysis of the shells (methods run: r²SCAN) used 2.0 vCPU-minutes.", "Of these, the runs added for the analysis of the Fermi level (methods run: r²SCAN) used 1.9 vCPU-minutes.", "A calculation may also rest on runs that weren't added for it."]}}